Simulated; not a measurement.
{"formula": "SrAg2Zn2", "space_group": "P4/nmm", "property": "relaxed structure and formation energy", "method": {"name": "r²SCAN", "program": "dft", "known_error": "On alloys and other crystals with few anions or none in our tests, it missed measured formation enthalpies by 0.05 eV per atom and volumes by 1.5% on average. Its competing phases and elements may have used any of our builds. Put on one zero, their energies agreed within 0.13 meV per atom in nine of ten, but about one magnetic run in fifty ended in another state."}, "notes": ["A learned potential took the relaxation's first steps, and DFT finished it. No distortion of lower symmetry was looked for, except any that an order of spins or orbitals brings, so the crystal may be unstable against one.", "The hull is built from a list of measured and predicted phases of these elements, in the same method. Most of those were relaxed by a learned potential and then loosely by DFT, which in a few left the potential's cell as it was.", "In our tests the cohesive energies of 22 transition metals missed by 0.4 eV per atom on average, and a compound carries its elements' errors in proportion.", "The states at the Fermi level are averaged over about 0.1 eV.", "A label such as Ag1 counts that element's sites, in the structure's order.", "The formation energy is relative to fcc Sr (ferromagnetic in r²SCAN, unlike the real metal; the moments lower that metal by about 8 meV per Sr atom), fcc Ag and hcp Zn.", "Our list of phases has no other structure of this formula, so none was compared."], "structure": {"origin_choice": 2, "cell": {"a": 4.597, "c": 10.273}, "sites": [["Sr", "2c", 0.25, 0.25, 0.2498], ["Ag", "2a", 0.75, 0.25, 0], ["Ag", "2c", 0.25, 0.25, 0.6249], ["Zn", "2b", 0.75, 0.25, 0.5], ["Zn", "2c", 0.25, 0.25, 0.8763]], "relaxed_in": "r²SCAN", "before_relaxation": {"source": "a calculated one from the Alexandria database", "space_group": "P4/nmm", "origin_choice": 2, "cell": {"a": 4.565, "c": 10.781}, "sites": [["Sr", "2c", 0.25, 0.25, 0.2486], ["Ag", "2a", 0.75, 0.25, 0], ["Ag", "2c", 0.25, 0.25, 0.6303], ["Zn", "2b", 0.75, 0.25, 0.5], ["Zn", "2c", 0.25, 0.25, 0.8723]]}}, "values": {"formation_energy_eV_per_atom": -0.206, "energy_above_hull_meV_per_atom": 41, "cohesive_energy_eV_per_atom": 2.3, "band_gap_eV": 0.0, "states_at_fermi_level_per_eV_per_atom": 0.47, "unenhanced_sommerfeld_coefficient_mJ_per_K2_per_mol_of_atoms": 1.1, "density_g_per_cm3": 6.64, "volume_Å3_per_atom": 21.7, "magnetic_order": "none", "dimensions_of_bonding": 3, "is_polar": false, "nearest_neighbours_Å": {"Ag–Zn": 2.58, "Sr–Ag": 3.45}, "neighbours": {"Sr": "8 Ag (4 at 3.45 and 4 at 3.50 Å) and 8 Zn (4 at 3.45 and 4 at 3.50 Å)", "Ag1": "4 Zn at 2.63 Å, 4 Ag at 3.25 Å and 4 Sr at 3.45 Å [distorted cuboctahedron]", "Ag2": "5 Zn (1 at 2.58 and 4 at 2.63 Å) and 4 Sr at 3.50 Å", "Zn1": "4 Ag at 2.63 Å, 4 Zn at 3.25 Å and 4 Sr at 3.45 Å", "Zn2": "5 Ag (1 at 2.58 and 4 at 2.63 Å) and 4 Sr at 3.50 Å"}, "lowest_mixture_of_other_formulas": [{"formula": "SrAg2", "space_group": "Imma", "share_of_atoms": 0.371, "formation_energy_eV_per_atom": -0.287, "structure_is_from": "the Materials Project"}, {"formula": "Sr4Zn51", "space_group": "R-3", "share_of_atoms": 0.349, "formation_energy_eV_per_atom": -0.219, "structure_is_from": "the Materials Project"}, {"formula": "Sr2Ag6Zn3", "space_group": "R-3c", "share_of_atoms": 0.279, "formation_energy_eV_per_atom": -0.226, "structure_is_by_analogy": true}], "energy_above_that_mixture_meV_per_atom": 41}, "notes_on_the_results": {"notes": ["The relaxed crystal is itself among the listed phases, one from Alexandria.", "No lower state came from starting with parallel spins."]}, "run_times": {"relaxation_and_ground_state": ["The learned potential PET-MAD, first guess at the structure, which DFT may not use (10 atoms): 33 s on 4 vCPUs (Intel Xeon).", "r²SCAN single point, 5 runs (10 atoms): from 6 s (144 k-points, light settings) to 26 s (384 k-points) on 4 vCPUs, summing to 80 s.", "r²SCAN relaxation, 2 runs (10 atoms): 21 s (192 k-points, 4 steps) and 93 s (384 k-points, 5 steps) on 4 vCPUs (Intel Xeon).", "r²SCAN single point with band energies (10 atoms, 196 k-points, bands at 121 k-points): 39 s on 4 vCPUs (Intel Xeon 6975P-C).", "Together these used 18 vCPU-minutes."]}}